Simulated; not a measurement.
{"material": "amorphous Si₀.₆Sc₀.₄O₁.₈ on 4H-SiC", "family": "amorphous insulators on GaN and silicon carbide", "design": {"channel": "4H-SiC", "host": "Si", "guest": "Sc", "share": 0.4, "nitrogen": 0}, "what": "one cell of amorphous Si₀.₆Sc₀.₄O₁.₈", "formula": "Sc16O72Si24", "method": "Quenched from the melt with the learned potential PET-MAD, which also gave the vibrations, and relaxed with its cell in r²SCAN (our DFT code). The gap with vibrations is from one snapshot, so its difference from the gap at rest is noisy. A gap is at Γ. It passes over one filled level for every 20 anions, and up to as many empty ones that are spread over fewer than ten atoms. The optical permittivity is from r²SCAN in VASP.", "check_against_measurements": {"summary": "Barriers for holes were compared with 18 photoemission values from three groups, mostly of simple oxides on GaN. A change of insulator within one group's values was 0.63 eV off, against 1.03 eV for predicting no change, but among the metal oxides alone it was hardly better than predicting no change. Barriers for electrons failed the same check (1.6 eV off, no better than no change), and oxynitrides, the interface's own dipole and the other properties are unchecked.", "properties": {"barrier for holes": {"bar": "missed, with an error in a change of 0.63 eV, where 0.5 was allowed and predicting no change gives 1.03", "least_change_taken_as_resolved": "0.65 eV"}}, "failed": {"barrier for electrons": "an error in a change of 1.63 eV, against a bar of 0.50 and 1.60 for predicting no change"}}, "caveats": ["The hybrid's gaps of these glasses can miss those of real films by about 2 eV either way. Silica's is 9.9 eV against a measured 8.9 (Afanas'ev and Stesmans, 2000), and MgO's barriers on GaN are 2.3 eV for holes and 0.1 for electrons, against a measured 1.2 and 2.8 (Supardan and colleagues, 2019)."], "caution": "Some of these results are doubtful; see the notes after them.", "quench_ps": 13.8, "partly_crystallised": false, "density_g_cm3": 2.614, "optical_permittivity_zz": 2.71, "gap_ev": {"r2scan": 5.076, "hse06": 6.382, "dielectric_dependent_pbe0": 8.12, "dielectric_dependent_pbe0_with_vibrations": 7.926}, "cations": {"Sc": {"anions_around": 5.438, "median_bond_angstrom": 2.114}, "Si": {"anions_around": 4.042, "median_bond_angstrom": 1.622}}, "largest_force_left_ev_angstrom": 0.04, "structure_from_learned_potential": {"lattice_angstrom": [[11.75, 0.0, 0.0], [0.0, 11.75, 0.0], [0.0, 0.0, 11.75]], "sites_fractional": [["O", 0.8878, 0.0182, 0.6477], ["O", 0.5772, 0.4887, 0.911], ["O", 0.0039, 0.248, 0.1991], ["Si", 0.2792, 0.5333, 0.5455], ["O", 0.1771, 0.6252, 0.206], ["Si", 0.0182, 0.1661, 0.3077], ["Si", 0.5299, 0.5489, 0.2464], ["O", 0.5429, 0.9225, 0.6389], ["Si", 0.6107, 0.3278, 0.2911], ["O", 0.165, 0.5298, 0.6214], ["O", 0.8031, 0.5789, 0.961], ["O", 0.2417, 0.428, 0.8226], ["O", 0.6837, 0.452, 0.7404], ["O", 0.6073, 0.7522, 0.7549], ["O", 0.0057, 0.8323, 0.9883], ["Si", 0.4061, 0.3893, 0.408], ["Sc", 0.4595, 0.1685, 0.7623], ["Si", 0.77, 0.1989, 0.9386], ["O", 0.3176, 0.2174, 0.8841], ["Si", 0.467, 0.5215, 0.9891], ["O", 0.6004, 0.7, 0.5148], ["Sc", 0.7803, 0.6874, 0.5594], ["Sc", 0.0984, 0.5143, 0.8087], ["Si", 0.633, 0.7399, 0.3843], ["O", 0.7294, 0.9484, 0.7947], ["O", 0.1508, 0.9382, 0.44], ["O", 0.1057, 0.2671, 0.0059], ["O", 0.806, 0.6229, 0.7077], ["Sc", 0.9656, 0.9475, 0.1188], ["O", 0.1434, 0.1707, 0.3662], ["O", 0.7276, 0.2612, 0.3208], ["O", 0.9439, 0.9903, 0.8593], ["Sc", 0.4528, 0.1213, 0.1916], ["O", 0.4286, 0.495, 0.3224], ["O", 0.9419, 0.8019, 0.5515], ["O", 0.3169, 0.3037, 0.3542], ["Si", 0.2418, 0.8461, 0.4805], ["O", 0.4034, 0.0502, 0.0463], ["Sc", 0.618, 0.2354, 0.5558], ["O", 0.6877, 0.3071, 0.9218], ["O", 0.4962, 0.0315, 0.8455], ["Sc", 0.4634, 0.7552, 0.6218], ["O", 0.3079, 0.7539, 0.7721], ["O", 0.8077, 0.1559, 0.8117], ["O", 0.7777, 0.3279, 0.5276], ["Si", 0.1809, 0.6472, 0.3376], ["Si", 0.1757, 0.7796, 0.7333], ["Sc", 0.8404, 0.4539, 0.654], ["Sc", 0.0138, 0.8812, 0.366], ["O", 0.1148, 0.0163, 0.9971], ["O", 0.6954, 0.1047, 0.0043], ["O", 0.6131, 0.249, 0.7247], ["Si", 0.0585, 0.9283, 0.9053], ["O", 0.1373, 0.8966, 0.7964], ["Si", 0.8343, 0.3124, 0.4004], ["Si", 0.6508, 0.8753, 0.7086], ["O", 0.5001, 0.5613, 0.1148], ["O", 0.9254, 0.2076, 0.4019], ["O", 0.8591, 0.9573, 0.4291], ["O", 0.9255, 0.608, 0.1548], ["O", 0.0328, 0.5717, 0.9671], ["O", 0.3671, 0.8807, 0.5248], ["O", 0.1782, 0.785, 0.5929], ["O", 0.0797, 0.6836, 0.7495], ["Si", 0.6775, 0.0017, 0.0927], ["Sc", 0.8998, 0.5874, 0.325], ["O", 0.4148, 0.6295, 0.9221], ["O", 0.6088, 0.0465, 0.206], ["O", 0.7674, 0.6976, 0.3753], ["O", 0.6372, 0.4611, 0.263], ["O", 0.7455, 0.8567, 0.6028], ["Si", 0.8646, 0.9159, 0.5598], ["O", 0.2164, 0.728, 0.9774], ["Sc", 0.0858, 0.6984, 0.0826], ["O", 0.363, 0.4213, 0.5342], ["Si", 0.2717, 0.179, 0.3202], ["O", 0.3756, 0.0894, 0.3544], ["O", 0.4024, 0.8511, 0.9446], ["Si", 0.9133, 0.5403, 0.0324], ["O", 0.6355, 0.0908, 0.4664], ["O", 0.5292, 0.2695, 0.2016], ["O", 0.2254, 0.5429, 0.4163], ["O", 0.0219, 0.8241, 0.2101], ["Si", 0.3389, 0.3553, 0.8785], ["O", 0.9719, 0.4355, 0.7414], ["O", 0.9211, 0.4054, 0.06], ["Sc", 0.6991, 0.6042, 0.8358], ["O", 0.381, 0.4139, 0.9978], ["Si", 0.4746, 0.9651, 0.9626], ["O", 0.6165, 0.876, 0.3739], ["O", 0.5369, 0.3304, 0.4184], ["O", 0.4581, 0.1519, 0.5941], ["O", 0.8861, 0.2017, 0.0133], ["O", 0.2573, 0.7565, 0.3766], ["Si", 0.9849, 0.2848, 0.0665], ["Sc", 0.7138, 0.0084, 0.3415], ["Si", 0.8423, 0.0286, 0.7787], ["Sc", 0.0414, 0.6454, 0.5746], ["O", 0.8818, 0.4251, 0.3423], ["Sc", 0.4783, 0.0176, 0.4989], ["O", 0.5593, 0.6749, 0.2894], ["O", 0.3656, 0.634, 0.5781], ["O", 0.8985, 0.5656, 0.5213], ["O", 0.2759, 0.17, 0.1817], ["O", 0.4626, 0.3467, 0.8068], ["Si", 0.3332, 0.7394, 0.9131], ["Sc", 0.2247, 0.1488, 0.0171], ["O", 0.7936, 0.9549, 0.1502], ["O", 0.5915, 0.9183, 0.0249], ["Si", 0.6083, 0.3654, 0.8198], ["O", 0.9971, 0.036, 0.2668], ["O", 0.0503, 0.676, 0.3905]]}, "structure_after_r2scan": {"lattice_angstrom": [[11.604, 0.096, 0.029], [0.096, 11.973, 0.106], [0.029, 0.106, 11.638]], "sites_fractional": [["O", 0.8906, 0.0148, 0.6473], ["O", 0.5779, 0.4849, 0.9128], ["O", 0.0024, 0.2464, 0.2005], ["Si", 0.2849, 0.5371, 0.5502], ["O", 0.1813, 0.6268, 0.2045], ["Si", 0.0163, 0.1611, 0.3078], ["Si", 0.5268, 0.5493, 0.2478], ["O", 0.5409, 0.9234, 0.641], ["Si", 0.6086, 0.3292, 0.2889], ["O", 0.1711, 0.5336, 0.6295], ["O", 0.8012, 0.5767, 0.9627], ["O", 0.2387, 0.4245, 0.8263], ["O", 0.6831, 0.4505, 0.7388], ["O", 0.6087, 0.7555, 0.7593], ["O", 0.0068, 0.8316, 0.9847], ["Si", 0.4024, 0.3887, 0.4091], ["Sc", 0.4597, 0.1719, 0.7673], ["Si", 0.7698, 0.1966, 0.9366], ["O", 0.3224, 0.2208, 0.8938], ["Si", 0.4669, 0.5226, 0.9895], ["O", 0.6029, 0.7052, 0.5161], ["Sc", 0.7827, 0.6916, 0.559], ["Sc", 0.0985, 0.5168, 0.8084], ["Si", 0.6326, 0.7392, 0.3816], ["O", 0.7271, 0.9534, 0.7949], ["O", 0.1507, 0.9362, 0.4348], ["O", 0.1035, 0.2602, 0.0032], ["O", 0.8024, 0.6186, 0.7049], ["Sc", 0.9666, 0.9478, 0.1144], ["O", 0.1419, 0.1663, 0.3683], ["O", 0.7277, 0.2643, 0.3194], ["O", 0.9428, 0.9924, 0.8633], ["Sc", 0.4525, 0.1258, 0.1906], ["O", 0.4232, 0.4931, 0.3213], ["O", 0.944, 0.8005, 0.5525], ["O", 0.309, 0.3065, 0.3608], ["Si", 0.2448, 0.8458, 0.4751], ["O", 0.3971, 0.0448, 0.0519], ["Sc", 0.6182, 0.2324, 0.5551], ["O", 0.6869, 0.3044, 0.9222], ["O", 0.4882, 0.0301, 0.8471], ["Sc", 0.4645, 0.7578, 0.6232], ["O", 0.3114, 0.7576, 0.7689], ["O", 0.8104, 0.1565, 0.8086], ["O", 0.7763, 0.3253, 0.5287], ["Si", 0.1836, 0.6524, 0.336], ["Si", 0.1761, 0.78, 0.7301], ["Sc", 0.8406, 0.4545, 0.6499], ["Sc", 0.0137, 0.8774, 0.3627], ["O", 0.1188, 0.0109, 0.9944], ["O", 0.6947, 0.1005, 0.9982], ["O", 0.6127, 0.25, 0.7252], ["Si", 0.0605, 0.9271, 0.9024], ["O", 0.1363, 0.8967, 0.7895], ["Si", 0.8345, 0.3099, 0.4008], ["Si", 0.6502, 0.8771, 0.7122], ["O", 0.4979, 0.565, 0.1148], ["O", 0.9225, 0.202, 0.4034], ["O", 0.8594, 0.9546, 0.4289], ["O", 0.9268, 0.6032, 0.1561], ["O", 0.0329, 0.5715, 0.9671], ["O", 0.3702, 0.8802, 0.5199], ["O", 0.1819, 0.7832, 0.5885], ["O", 0.0796, 0.6867, 0.7478], ["Si", 0.6766, 0.0012, 0.091], ["Sc", 0.9013, 0.5832, 0.3291], ["O", 0.4191, 0.6305, 0.9176], ["O", 0.609, 0.0503, 0.2041], ["O", 0.7684, 0.6957, 0.3727], ["O", 0.6349, 0.4608, 0.2633], ["O", 0.7467, 0.8574, 0.6063], ["Si", 0.8666, 0.9141, 0.5615], ["O", 0.2153, 0.7242, 0.9713], ["Sc", 0.0837, 0.697, 0.0808], ["O", 0.3645, 0.4233, 0.5371], ["Si", 0.2704, 0.184, 0.3223], ["O", 0.3778, 0.0968, 0.3564], ["O", 0.4003, 0.8491, 0.9485], ["Si", 0.9135, 0.5373, 0.0338], ["O", 0.6338, 0.0886, 0.4654], ["O", 0.5283, 0.2721, 0.1988], ["O", 0.2241, 0.5521, 0.423], ["O", 0.024, 0.8243, 0.2053], ["Si", 0.3393, 0.3565, 0.8847], ["O", 0.9718, 0.4409, 0.7408], ["O", 0.9226, 0.4038, 0.0587], ["Sc", 0.6963, 0.601, 0.8355], ["O", 0.3795, 0.4187, 0.0015], ["Si", 0.4691, 0.9626, 0.9657], ["O", 0.6183, 0.8727, 0.3664], ["O", 0.5338, 0.3278, 0.4171], ["O", 0.4579, 0.1534, 0.5981], ["O", 0.8832, 0.2017, 0.016], ["O", 0.2615, 0.7586, 0.3712], ["Si", 0.983, 0.2825, 0.0665], ["Sc", 0.7129, 0.0046, 0.3405], ["Si", 0.8421, 0.0297, 0.7782], ["Sc", 0.047, 0.646, 0.5714], ["O", 0.8856, 0.4219, 0.3469], ["Sc", 0.4761, 0.0216, 0.503], ["O", 0.555, 0.6714, 0.2934], ["O", 0.3736, 0.6333, 0.5801], ["O", 0.9033, 0.5684, 0.5191], ["O", 0.2759, 0.1785, 0.1824], ["O", 0.4621, 0.3486, 0.8089], ["Si", 0.3354, 0.7395, 0.9111], ["Sc", 0.2244, 0.1445, 0.0187], ["O", 0.7935, 0.953, 0.1493], ["O", 0.5894, 0.9187, 0.0275], ["Si", 0.6081, 0.3651, 0.8194], ["O", 0.9971, 0.035, 0.2634], ["O", 0.0508, 0.6827, 0.3874]]}, "notes_on_the_results": {"known_limit": "Against 12 measured cases on GaN and SiC, ten of this method's conduction edges were within about 0.8 eV, as often high as low. MgO's was about 3 eV too low, and that of an oxide of Al and Ti 1.5 eV too high. So a change in the barrier for electrons between insulators was no better than predicting none. "}, "run_times": ["r²SCAN and HSE06 on the channel's crystal in our DFT code (8 atoms): 8 s on 16 vCPUs (Intel Xeon).", "melt, quench and vibrations of the glass with PET-MAD, 6 runs (112 atoms): 978 to 3,005 s each on 4 vCPUs (AMD EPYC, Intel Xeon).", "r²SCAN relaxation of the glass in our DFT code, 6 runs (112 atoms): 117 to 459 s each on 16 vCPUs (AMD EPYC).", "levels of the glass in our DFT code, once with HSE06 and twice with dielectric-dependent PBE0, 6 runs (112 atoms): 226 to 379 s each on 16 vCPUs (AMD EPYC, Intel Xeon).", "melt and quench of the insulator on the channel with PET-MAD, 10 runs (278 atoms): 694 to 3,382 s each on 16 vCPUs (AMD EPYC, Intel Xeon).", "r²SCAN relaxation of the stack in our DFT code, 10 runs (374 atoms): 132 to 309 s each on 16 vCPUs (AMD EPYC, Intel Xeon)."]}